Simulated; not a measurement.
{"formula": "CoV2O6·4H2O", "space_group": "C2/c", "property": "magnetic ground state among collinear orders", "method": {"name": "r²SCAN+U (U = 2.3 eV on Co and 1 eV on V)", "program": "dft", "known_error": "On oxides and halides with a U in our tests, it told rightly whether a magnet has a net moment or is an antiferromagnet in 158 of 184, missed measured ordered moments by 0.3 μB on average, and gave an order to 10 of 11 that really have none. Its competing phases and elements may have used any of our builds. Put on one zero, their energies agreed within 0.13 meV per atom in nine of ten, but about one magnetic run in fifty ended in another state."}, "notes": ["The moments are spins alone, and a site's is that within a sphere whose radius is about 0.4 of its atom's shortest bond.", "In our tests on oxides, the gap in r²SCAN with a U missed measured ones by 0.5 eV on average, and was about as often too wide as too narrow."], "caution": "Some of these results are doubtful; see the notes after them.", "values": {"magnetic_order": "ferromagnetic", "kind_of_order_is_decided_in_this_method": false, "net_moment_μB_per_formula_unit": 3.0, "magnetisation_T": 0.16, "site_moments_μB": {"Co": 2.6, "V": 0.03}, "list_of_orders": [{"order": "parallel spins", "energy_meV_per_magnetic_atom": 0}, {"order": "spins opposed in none of the Co–Co pairs at 6.02 Å, all at 6.35 Å and none at 7.01 Å", "energy_meV_per_magnetic_atom": 0.1}, {"order": "spins opposed in half of the Co–Co pairs at 6.02 Å, none at 6.35 Å and all at 7.01 Å", "energy_meV_per_magnetic_atom": 0.3}, {"order": "spins opposed in half of the Co–Co pairs at 6.02 Å, half at 6.35 Å and all at 7.01 Å", "energy_meV_per_magnetic_atom": 0.3}, {"order": "spins opposed in all of the Co–Co pairs at 6.02 Å, none at 6.35 Å and none at 7.01 Å", "energy_meV_per_magnetic_atom": 0.5}]}, "structure": {"cell": {"a": 13.183, "b": 9.791, "c": 7.014, "beta": 109.49}, "sites": [["Co", "4c", 0.25, 0.25, 0], ["V", "8f", 0.1038, 0.0178, 0.1873], ["O", "8f", 0.0577, 0.0344, 0.4152], ["O", "8f", 0.1165, 0.37, 0.864], ["O", "8f", 0.1362, 0.3661, 0.4689], ["O", "8f", 0.1712, 0.1624, 0.1929], ["O", "8f", 0.1914, 0.1042, 0.7856], ["H", "8f", 0.091, 0.3636, 0.7175], ["H", "8f", 0.1242, 0.4684, 0.8984], ["H", "8f", 0.1349, 0.3028, 0.3612], ["H", "8f", 0.2064, 0.3528, 0.5721]], "relaxed_in": "r²SCAN+U (U = 2.3 eV on Co and 1 eV on V)", "starting_structure": "a calculated one from the Alexandria database"}, "ground_state": {"method": "r²SCAN+U", "program": "dft", "energy_above_hull_meV_per_atom": 8}, "notes_on_the_results": {"notes": ["By their coarse meshes of k-points, the list's energies can be several meV off.", "The lowest orders that were compared lie within 1 meV per magnetic atom of each other, so in this method the crystal would order only below about 10 K, if at all, unless other pairs of spins couple more strongly.", "The magnetic order is undecided, since the lowest states are too close to rank with confidence. One of them has opposed spins and no net moment, and the values are for another.", "This is the lowest state found from nine collinear starts. The list's distances and energies, per Co, are from rougher runs with fewer k-points, on the structure relaxed from parallel spins. With the full k-points, and relaxed only where that promised a gain, the best other state lies 0.1 meV per Co higher. In the rougher runs, an opposed order at +0.4 meV per Co has a gap in r²SCAN+U that is 0.10 eV wider than parallel spins'. The list leaves out further states, from +0.3 up.", "The electrons with a U may settle in several states, and this is the lowest that a search found in this cell."]}}